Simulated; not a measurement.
{"formula": "Mn5Fe", "space_group": "C2/m", "property": "magnetic moments under pressure", "method": {"name": "r²SCAN, from cells of slightly less and more volume with the shape and atoms relaxed, at 0 K", "program": "dft", "known_error": "In our tests of r²SCAN on three strongly magnetic metals, the net moment's fall with pressure was within 12% of the measured one in two of them, but three times too small in YFe₂, and in 29 crystals whose d ln m/d ln V was 1 or more, another meta-GGA found no magnetic order in half, and typically differed by a factor of two in the rest."}, "notes": ["r²SCAN can give V, Cr or Mn moments that are too large, or that the real metal lacks, and may then make it far too soft. In one test, on ten metals in which a third or more of the atoms were of those elements and had at least 1 μB, three bulk moduli were 24 to 43% below the measured ones, and the rest within 18%.", "The remaining notes are on the crystal's structure and ground state.", "r²SCAN puts the magnetic metals Cr, Fe and Co too low in energy beside many of their compounds, so one that has been made can seem unstable, most of all where that element is among its competing phases.", "r²SCAN can give a metal moments that are too large, or that the real one lacks, and can choose the wrong order.", "r²SCAN's large moments on Mn made several metals' volumes over 5% too large in our tests."], "caution": "The crystal's structure or ground state is in some doubt; see the notes after the results.", "structure": {"cell": {"a": 9.152, "b": 3.191, "c": 5.805, "beta": 108.25}, "sites": [["Mn", "2a", 0, 0, 0], ["Mn", "4i", 0.3353, 0, 0.659], ["Mn", "4i", 0.338, 0, 0.178], ["Fe", "2c", 0, 0, 0.5]], "relaxed_in": "r²SCAN", "starting_structure": "a calculated one from the Alexandria database"}, "values": {"log_moment_slope_with_log_volume": 0.77, "hydrostatic_bulk_modulus_GPa": 89.7}, "ground_state": {"method": "r²SCAN", "program": "dft", "energy_above_hull_meV_per_atom": 24, "magnetic_order": "antiferromagnetic"}, "notes_on_the_results": {"notes": ["With 2% less and more volume (steps of 0.02 in ln V), and the shape and atoms relaxed, in the same magnetic order, the pressure changes by +1.87 and −1.72 GPa, which is a bulk modulus of 89.7 GPa. Each 1% of volume changes a by 0.42%, b by 0.18% and c by 0.37%, and the angles too.", "The integral of the spin density's size, which is 3.43 μB per atom, changes by −1.57% when squeezed and by +1.51% when stretched, so d ln m/d ln V is 0.77.", "The remaining notes are on the crystal's structure and ground state.", "The crystal's relaxation moved far from the starting structure.", "The crystal's relaxation began in space group Cm with 6 atoms in the primitive cell, and ended within 0.03 Å of the higher symmetry of space group C2/m."]}, "run_times": {"this_property": ["r²SCAN relaxation in a fixed cell, 7 runs (12 atoms, 540 k-points, spin-polarised): from 30 s (1 step) to 1.8 min (4 steps) on 16 vCPUs, summing to 6.5 min."]}}